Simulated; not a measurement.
{"formula": "LaCo2Si", "space_group": "Cmcm", "property": "magnetic ordering temperature, exchange couplings and magnons", "method": {"name": "r²SCAN linear response, with a classical Monte Carlo", "program": "The DFT code and UppASD 6.0.2"}, "notes": ["The spins are turned slightly, with all the electrons free to relax, and the energy is mapped on E = −Σ J e·e over pairs of unit vectors, so a positive J favours parallel spins.", "The Curie–Weiss temperature is much rougher than an ordering temperature, and can have the wrong sign where couplings compete.", "A coupling's neighbours are the number of such pairs that an atom of its first site has, on average.", "An element's sites are numbered as they come in the structure.", "The remaining notes are on the crystal's structure and ground state.", "r²SCAN puts the magnetic metals Cr, Fe and Co too low in energy beside many of their compounds, so one that has been made can seem unstable, most of all where that element is among its competing phases.", "r²SCAN can give a metal moments that are too large, or that the real one lacks, and can choose the wrong order."], "caution": "Some of these results are doubtful; see the notes after them.", "values": {"curie_temperature_K": 518, "mean_field_temperature_K": 1190, "curie_weiss_temperature_K": 764, "model_keeps_the_order": true, "magnon_bandwidth_meV": 1250, "spin_wave_stiffness_meV_Å2": 4890, "exchange_stiffness_pJ_per_m": 11, "mean_spins_with_what_they_induce_μB": {"Co1": 0.96, "Co2": 0.58}, "chief_couplings": [{"pair": "Co1–Co1", "distance_Å": 2.3, "neighbours": 2, "spins": "parallel", "J_meV": 129.1}, {"pair": "Co1–Co1", "distance_Å": 4.01, "neighbours": 2, "spins": "parallel", "J_meV": 7.5}, {"pair": "Co2–Co2", "distance_Å": 2.88, "neighbours": 4, "spins": "parallel", "J_meV": 4.7}, {"pair": "Co2–Co2", "distance_Å": 4.01, "neighbours": 2, "spins": "parallel", "J_meV": -2.0}, {"pair": "Co2–Co2", "distance_Å": 5.76, "neighbours": 4, "spins": "parallel", "J_meV": 4.3}, {"pair": "Co1–Co2", "distance_Å": 4.09, "neighbours": 2, "spins": "opposed", "J_meV": -7.7}, {"pair": "Co1–Co2", "distance_Å": 4.12, "neighbours": 2, "spins": "opposed", "J_meV": -4.0}]}, "structure": {"cell": {"a": 4.138, "b": 16.53, "c": 4.009}, "sites": [["La", "4c", 0, 0.1037, 0.25], ["Co", "4c", 0, 0.4657, 0.25], ["Co", "4c", 0, 0.752, 0.25], ["Si", "4c", 0, 0.3149, 0.25]], "relaxed_in": "r²SCAN", "starting_structure": "a guess, made by putting other elements into a known structure and scaling its cell"}, "ground_state": {"method": "r²SCAN", "program": "dft", "energy_above_hull_meV_per_atom": 90, "magnetic_order": "ferrimagnetic"}, "notes_on_the_results": {"notes": ["In this calculation it is a metal. The moment on La (0.25 μB) counts as induced, and not as a spin. Induced moments are by Hirshfeld's partitioning.", "All of one atom's couplings add up to: Co1 +340, Co2 +70.3 meV. In such a sum each counts as positive where it favours this order. The model fades them out between 12 and 24 Å, and each sum is of the faded ones, though the chief couplings are given whole. In the model, parallel spins lie 37 meV per spin above this order, with the structure held.", "In the model this order is stable against every small turn, so no spiral, canting or other order lies lower.", "Near its ordering temperature its more weakly coupled spins have lost most of their order, which loosens the ties among the rest. So that temperature is from a second Monte Carlo, on a larger sample that is shaped for the stiffness left there. It is only an estimate, and may be the temperature at which the order spreads across one of that sample's layers. Moments this small change their size as they turn, which the model leaves out, so the temperatures may be wrong by a factor of two or more. In a ferrimagnet the Curie–Weiss temperature describes only the susceptibility far above the transition, and says little about the transition itself.", "The magnons are from linear spin-wave theory without anisotropy. Their stiffness is the geometric mean of three principal values that run from 2500 to 8600 meV Å². The higher magnons would be broadened by the electrons' spin flips. The model holds these small moments at a fixed size, so its magnons may be far off.", "The response is on a k-mesh of 768 points, with a smearing of 0.1 eV.", "A metal's distant couplings converge slowly. In our test on 142 metals of up to 16 atoms, by the force theorem, a k-mesh 1.5 times as fine, with the couplings faded out by 36 Å, changed the mean-field temperature by a median 1%. It changed those stiffnesses and magnon speeds that we would give as values by a median 3%, and one in ten by over 14%, and it reversed the order's stability against small turns in 9 of the metals."]}, "run_times": {"this_property": ["r²SCAN single point (8 atoms, 120 k-points, spin-polarised, light settings): 19 s on 4 vCPUs (Intel Xeon).", "r²SCAN single point with exchange couplings (8 atoms, 768 k-points, spin-polarised): 15 min on 8 vCPUs (Intel Xeon).", "UppASD, classical Heisenberg Monte Carlo temperature scan with the model's ground state and spin waves (4 spins and 3,392 couplings per cell, supercells of some thousands of spins): 6.0 min on 4 vCPUs (AMD EPYC).", "UppASD, classical Heisenberg Monte Carlo temperature scan on a larger sample (a supercell of some tens of thousands of spins): 9.5 min on 16 vCPUs (AMD EPYC).", "Together these used 4.9 vCPU-hours."]}}